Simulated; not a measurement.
{"material": "amorphous As₂₅Se₇₀S₅", "nominal_atomic_percent": {"As": 25.0, "S": 5.0, "Se": 70.0}, "how_its_cells_were_made": "A learned potential (a NEP) cooled 6 melts of about 100 atoms (starting temperature 1200 K) at 0.7 K/ps, under 0.3 GPa, and another, PET-MAD, annealed them. VASP, in r²SCAN+rVV10 without spin, then relaxed each glass's atoms and volume at 0 K. The melts were cooled under a load, which was chosen to bring six trial glasses near their measured densities. So fast a quench leaves more disorder than a real glass has, and the composition may really crystallise or unmix.", "cell": "Number 5 of 6. One cell's values scatter about the glass's.", "atoms_in_the_cell": {"As": 24, "S": 5, "Se": 68}, "structure": {"method": "A learned potential's quench, last relaxed in r²SCAN+rVV10 by our DFT code.", "cubic_cell_side_angstrom": 14.288, "positions_angstrom": {"As": [[0.21, 4.08, 6.07], [2.13, 7.03, 1.84], [7.99, 1.82, 0.24], [8.12, 5.83, 8.97], [10.91, 4.32, 10.53], [6.26, 13.1, 7.29], [11.06, 1.16, 12.41], [2.59, 10.17, 3.1], [1.86, 2.59, 3.23], [4.63, 12.58, 11.18], [13.99, 10.89, 10.94], [6.93, 5.24, 4.37], [4.35, 2.09, 0.82], [4.43, 9.66, 5.82], [10.94, 7.71, 3.34], [11.43, 12.85, 5.1], [8.89, 0.84, 5.98], [6.99, 12.45, 13.51], [10.4, 10.92, 7.97], [14.22, 5.11, 9.43], [10.47, 4.33, 13.89], [4.62, 5.09, 10.34], [3.58, 1.43, 11.66], [10.69, 7.9, 10.25]], "S": [[8.03, 10.84, 12.28], [1.3, 3.31, 1.08], [3.69, 5.53, 1.14], [11.47, 4.46, 1.62], [9.51, 7.84, 5.13]], "Se": [[12.38, 4.34, 12.45], [3.58, 14.1, 5.04], [5.57, 10.75, 9.92], [0.49, 6.7, 0.04], [9.69, 6.65, 13.7], [2.45, 7.35, 11.15], [12.37, 9.67, 3.68], [12.94, 6.8, 4.31], [1.6, 10.63, 12.42], [8.68, 10.51, 2.74], [0.52, 12.03, 13.99], [8.82, 2.15, 2.51], [6.84, 10.09, 1.32], [6.3, 6.96, 7.78], [5.9, 0.15, 5.27], [3.24, 9.02, 1.07], [8.32, 7.78, 10.37], [8.9, 12.89, 2.86], [2.99, 0.17, 0.36], [0.45, 12.95, 9.99], [4.52, 5.5, 7.96], [3.23, 0.17, 8.59], [9.46, 0.02, 13.85], [11.32, 7.89, 12.66], [4.79, 7.24, 11.41], [4.78, 3.08, 12.94], [0.48, 6.12, 7.31], [13.38, 9.22, 1.58], [2.66, 8.36, 4.7], [12.54, 4.49, 4.77], [11.23, 13.31, 11.27], [7.05, 4.8, 1.94], [0.28, 9.12, 9.33], [12.48, 3.5, 8.92], [11.22, 13.26, 2.72], [1.74, 3.56, 9.17], [13.95, 1.8, 3.78], [11.68, 9.13, 6.94], [2.58, 1.26, 6.61], [4.77, 10.98, 3.84], [12.56, 13.7, 9.4], [9.63, 2.29, 10.84], [0.84, 1.33, 0.3], [5.61, 6.65, 1.55], [11.13, 2.33, 2.18], [10.76, 10.3, 10.27], [0.16, 13.81, 3.26], [3.12, 11.24, 7.12], [1.96, 4.66, 4.48], [1.36, 2.36, 11.18], [12.8, 10.89, 0.03], [8.18, 10.0, 7.78], [6.2, 0.53, 1.22], [7.52, 9.11, 13.59], [7.39, 11.35, 6.01], [13.82, 10.02, 7.3], [3.47, 10.05, 9.12], [6.67, 13.85, 11.56], [6.91, 4.36, 10.41], [11.29, 0.77, 6.1], [9.07, 4.56, 5.24], [4.68, 11.66, 13.41], [1.6, 5.67, 12.56], [4.73, 1.75, 9.56], [8.47, 3.03, 6.9], [7.56, 7.62, 4.13], [13.85, 12.71, 5.24], [8.23, 14.25, 8.12]]}}, "density": {"method": "The volume that VASP's r²SCAN+rVV10 gave after the learned potential's quench.", "known_error": "It was about 4% under the measured density in 32 chalcogenide glasses and films.", "g_per_cm3": 4.17}, "thermal_conductivity": {"method": "Calculated by the harmonic theory of Allen and Feldman, in r²SCAN+rVV10 without spin, by our plane-wave PAW DFT code. That relaxed the cell's atoms again at its volume, to 0.003 eV/Å, and found its force constants by perturbation theory, at 300 eV and Γ. They were interpolated to 4×4×4 wavevectors, with the long-ranged forces of the Born charges. A mode's diffusivity sums its couplings to the others by the heat flux, and we gave that sum's delta function a Gaussian's standard deviation of 0.38 meV, which is four spacings of the lower half of the modes. The modes have Bose–Einstein statistics, and the structure is frozen at every temperature. Anharmonicity, the long free paths of sound waves, any electrons' heat and a film's interfaces are left out.", "known_error": "It usually reads low, and it failed its check on changes. For about 35 chalcogenide glasses and films at room temperature, it gave a median of about 0.75 of the measured value, and 0.6 to 1.15 for eight in ten. Most bulk selenides read about 0.7, as did Ge₂Sb₂Te₅, the best-measured film, while one laboratory's films and two Te-rich glasses mostly read high. It followed the changes among bulk Ge–Ga–Se glasses, but among like tellurides it did worse than assuming none. Other temperatures are unchecked, and many such glasses soften or crystallise below 600 K.", "at_300_k_w_per_m_k": 0.133, "along_x_y_and_z_at_300_k_w_per_m_k": [0.129, 0.132, 0.14], "by_temperature_w_per_m_k": {"100 K": 0.121, "150 K": 0.128, "200 K": 0.131, "250 K": 0.133, "300 K": 0.133, "400 K": 0.134, "500 K": 0.135, "600 K": 0.135}}, "dielectric_response": {"method": "Perturbation theory in r²SCAN+rVV10 by our DFT code, on one shifted k-point, with the ions' part from the harmonic modes at Γ. One soft mode can dominate that part in a cell.", "known_error": "These weren't checked against measurements, and defect levels in a quenched cell's gap can inflate them. In 99 chalcogenide cells the electronic constant was a median 6% above that of a method in VASP, and the static one 9%.", "electronic_dielectric_constant": 7.3, "static_dielectric_constant": 8.95, "mean_born_charges_e": {"As": 1.59, "S": -0.93, "Se": -0.49}}, "run_times": ["r²SCAN+rVV10 relaxation, perturbation theory with a field and Allen–Feldman sums in our DFT code (97 atoms): 949 s on 16 vCPUs (AMD EPYC)."]}